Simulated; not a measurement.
{"formula": "CuMoO4", "space_group": "P2_1/c", "property": "band gap", "method": {"name": "HSE06, without phonons or spin–orbit coupling", "program": "dft", "known_error": "In our tests on nine magnetic oxides of copper, HSE06's gap was always wider than the measured one, by 1.4 eV on average."}, "notes": ["Whether the gap is direct is judged in the zone of the magnetic cell, which is twice as large as the crystal's primitive cell and folds its bands.", "Excitations within a partly filled d shell can absorb light far below this gap.", "The remaining notes are on the crystal's structure and ground state.", "r²SCAN can choose the wrong magnetic order, or give one to a crystal that really has none."], "structure": {"cell": {"a": 8.255, "b": 9.395, "c": 9.926, "beta": 125.85}, "sites": [["Cu", "4e", 0.0132, 0.0044, 0.1719], ["Cu", "4e", 0.4118, 0.5065, 0.7354], ["Mo", "4e", 0.1512, 0.6895, 0.1119], ["Mo", "4e", 0.3634, 0.2261, 0.9107], ["O", "4e", 0.0538, 0.1481, 0.5837], ["O", "4e", 0.1077, 0.6221, 0.2542], ["O", "4e", 0.1549, 0.6102, 0.6022], ["O", "4e", 0.1903, 0.1363, 0.9309], ["O", "4e", 0.2611, 0.1081, 0.288], ["O", "4e", 0.355, 0.6078, 0.1253], ["O", "4e", 0.4548, 0.7168, 0.8891], ["O", "4e", 0.4778, 0.1046, 0.8579]], "relaxed_in": "r²SCAN", "starting_structure": "a calculated one from the Open Quantum Materials Database"}, "values": {"band_gap_eV": 3.77, "gap_type": "direct", "least_direct_gap_eV": 3.77, "sizes_of_the_largest_moments_within_atomic_spheres_μB": {"Cu": 0.76}}, "ground_state": {"method": "r²SCAN", "program": "dft", "energy_above_hull_meV_per_atom": 0, "band_gap_eV": 1.53, "magnetic_order": "antiferromagnetic"}, "run_times": {"this_property": ["HSE06 single point with band energies (96 atoms, 4 k-points, bands at 2 k-points, spin-polarised): 1.9 min on 32 vCPUs (Intel Xeon)."]}}